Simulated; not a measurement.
{"formula": "AgNiScF6", "space_group": "P-31c", "property": "electronic permittivity and Born charges", "method": {"name": "HSE06 perturbation theory, with the ions held, on the structure from r²SCAN+U (U = 2.4 eV on Ni), in its magnetic order", "program": "dft", "known_error": "In our tests of HSE06 on 15 magnetic insulators, beside four in which it gave no value or didn't finish, the electronic permittivity was typically 6% from the measured one, and no crystal's mean error was much over 10%, except in two compounds of Eu, whose values were 20 and 51% too high."}, "notes": ["The indices and the reflectance, at normal incidence, hold well below the gap and above the vibrations, and the polarisability is by Clausius and Mossotti's relation. A single permittivity is a mean over directions, and the single index and the reflectance follow from the mean electronic permittivity. The principal indices are listed lowest first, and the birefringence is their spread.", "Tensors have x along a and y in the plane of a and b, and a Born tensor is that of the atom at its site's listed position, with a row for each direction of the field.", "The structure's stability wasn't tested in HSE06.", "The remaining notes are on the crystal's structure and ground state.", "In our tests on five chlorides and bromides, the gap in r²SCAN with a U was up to 1.5 eV too narrow. We have tested no fluoride, whose gap may be several eV too narrow.", "r²SCAN+U can choose the wrong magnetic order, or give one to a crystal that really has none."], "caution": "The crystal's structure or ground state is in some doubt; see the notes after the results.", "values": {"electronic_permittivity": 2.3, "refractive_index": 1.52, "principal_refractive_indices": [1.485, 1.533, 1.533], "birefringence": 0.048, "reflectance_below_the_gap": 0.042, "electronic_polarisability_Å3_per_formula_unit": 9.21, "electronic_permittivity_tensor": [[2.35, 0, 0], [0, 2.35, 0], [0, 0, 2.2]], "born_charges_e": [{"site": "Ag", "mean": 1.38, "tensor": [[1.34, -0.02, 0], [0.02, 1.34, 0], [0, 0, 1.47]]}, {"site": "Ni", "mean": 2.06, "tensor": [[2.27, 0, 0], [0, 2.27, 0], [0, 0, 1.65]]}, {"site": "Sc", "mean": 3.51, "tensor": [[3.79, 0, 0], [0, 3.79, 0], [0, 0, 2.95]]}, {"site": "F", "mean": -1.16, "tensor": [[-1.42, -0.18, 0.27], [-0.15, -1.04, -0.28], [0.27, -0.27, -1.01]]}]}, "structure": {"cell": {"a": 5.392, "c": 10.129}, "sites": [["Ag", "2b", 0, 0, 0], ["Ni", "2c", "1/3", "2/3", 0.25], ["Sc", "2d", "2/3", "1/3", 0.25], ["F", "12i", 0.0018, 0.3704, 0.1436]], "relaxed_in": "r²SCAN+U (U = 2.4 eV on Ni)", "starting_structure": "a calculated one from the Alexandria database"}, "ground_state": {"method": "r²SCAN+U", "program": "dft", "energy_above_hull_meV_per_atom": 53, "magnetic_order": "ferromagnetic", "kind_of_order_is_decided_in_this_method": false}, "notes_on_the_results": {"notes": ["The remaining notes are on the crystal's structure and ground state.", "The magnetic order is undecided, since the lowest states are too close to rank with confidence."]}, "run_times": {"this_property": ["HSE06 single point (18 atoms, 12 k-points, spin-polarised): 26 s on 16 vCPUs (Intel Xeon).", "HSE06 DFPT permittivity and Born charges with their ground state (18 atoms, 12 k-points, further k-points of its own for the field's response, spin-polarised): 5.2 min on 16 vCPUs (Intel Xeon).", "Together these used 90 vCPU-minutes."]}}